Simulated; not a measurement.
{"formula": "AgBiZnO4", "space_group": "Imma", "property": "relaxed structure and formation energy", "method": {"name": "r²SCAN", "program": "dft", "known_error": "On oxides and halides in our tests, it missed measured formation enthalpies by 0.07 eV per atom and volumes by 1% on average. Its competing phases and elements may have used any of our builds. Put on one zero, their energies agreed within 0.13 meV per atom in nine of ten, but about one magnetic run in fifty ended in another state."}, "notes": ["A learned potential took the relaxation's first steps, and DFT finished it. No distortion of lower symmetry was looked for, except any that an order of spins or orbitals brings, so the crystal may be unstable against one.", "The values with spin–orbit coupling rest on a further run, with no atom moved. All the others leave it out. In our tests on four compounds of Pb, formation energies lay 0.12 eV per atom below measured enthalpies on average without the coupling, and 0.03 below with it.", "The hull is built from a list of measured and predicted phases of these elements, in the same method. Most of those were relaxed by a learned potential and then loosely by DFT, which in a few left the potential's cell as it was.", "In our tests the cohesive energies of 22 transition metals missed by 0.4 eV per atom on average, and a compound carries its elements' errors in proportion.", "Without spin–orbit coupling, which lowers free atoms of Tl, Pb, Bi and Po, the cohesive energy is too high.", "A label such as O1 counts that element's sites, in the structure's order.", "The formation energy is relative to fcc Ag, rhombohedral Bi, hcp Zn and O₂ molecules.", "Our list of phases has no other structure of this formula, so none was compared.", "r²SCAN puts Cu's and Ag's filled d levels too high, so such a compound's gap is typically 0.8 to 1.5 eV too narrow, and can close."], "structure": {"cell": {"a": 6.229, "b": 6.68, "c": 9.258}, "sites": [["Ag", "4e", 0, 0.25, 0.657], ["Bi", "4a", 0, 0, 0], ["Zn", "4c", 0.25, 0.25, 0.25], ["O", "8h", 0, 0.0414, 0.2242], ["O", "8i", 0.2252, 0.25, 0.0069]], "relaxed_in": "r²SCAN", "before_relaxation": {"source": "a calculated one from the Alexandria database", "space_group": "Imma", "cell": {"a": 6.358, "b": 6.774, "c": 9.38}, "sites": [["Ag", "4e", 0, 0.25, 0.6554], ["Bi", "4a", 0, 0, 0], ["Zn", "4c", 0.25, 0.25, 0.25], ["O", "8h", 0, 0.0415, 0.2268], ["O", "8i", 0.2264, 0.25, 0.0056]]}}, "values": {"formation_energy_eV_per_atom": -0.904, "energy_above_hull_meV_per_atom": 80, "cohesive_energy_eV_per_atom": 3.47, "band_gap_eV": 0.0, "states_at_fermi_level_per_eV_per_atom": null, "unenhanced_sommerfeld_coefficient_mJ_per_K2_per_mol_of_atoms": null, "density_g_per_cm3": 7.69, "volume_Å3_per_atom": 13.76, "magnetic_order": "none", "formation_energy_with_spin_orbit_eV_per_atom": -0.838, "band_gap_with_spin_orbit_eV": 0.0, "states_at_fermi_level_with_spin_orbit_per_eV_per_atom": null, "dimensions_of_bonding": 3, "is_polar": false, "nearest_neighbours_Å": {"Bi–O": 2.09, "Zn–O": 2.1, "Ag–O": 2.24}, "neighbours": {"Ag": "4 O (2 at 2.24 and 2 at 2.29 Å) [AgO₄ tetrahedron, angles 97 to 121°]", "Bi": "6 O (2 at 2.09 and 4 at 2.18 Å) [BiO₆ octahedron, angles 80 to 100°]", "Zn": "6 O (4 at 2.10 and 2 at 2.26 Å) [ZnO₆ octahedron, angles 81 to 99°]", "O1": "1 Bi at 2.09 Å, 2 Zn at 2.10 Å and 1 Ag at 2.24 Å", "O2": "2 Bi at 2.18 Å, 1 Zn at 2.26 Å and 1 Ag at 2.29 Å"}, "shortest_distances_of_other_pairs_Å": {"Zn–Zn": 3.11, "Bi–Zn": 3.25, "Bi–Bi": 3.34, "Ag–Ag": 3.56, "Ag–Bi": 3.59, "Ag–Zn": 3.78}, "lowest_mixture_of_other_formulas": [{"formula": "BiO2", "space_group": "C2/c", "share_of_atoms": 0.429, "formation_energy_eV_per_atom": -1.1, "structure_is_from": "the Materials Project"}, {"formula": "AgO", "space_group": "P2_1/c", "share_of_atoms": 0.286, "formation_energy_eV_per_atom": -0.156, "structure_is_from": "the Materials Project"}, {"formula": "ZnO", "space_group": "P6_3mc", "share_of_atoms": 0.286, "formation_energy_eV_per_atom": -1.636, "structure_is_from": "the Materials Project"}], "energy_above_that_mixture_meV_per_atom": 80}, "notes_on_the_results": {"notes": ["Through its 4 O, Ag shares corners with 6 Bi and 6 Zn. Through its 6 O, Bi shares edges with 2 Bi and 4 Zn, and corners with 6 Ag. Through its 6 O, Zn shares edges with 4 Bi and 2 Zn, and corners with 6 Ag.", "No lower state came from starting with parallel or opposed spins.", "It has no gap, as the valence and conduction bands overlap, by at least 0.08 eV.", "With spin–orbit coupling it has no gap, as the valence and conduction bands overlap by at least 0.05 eV. Without it there is none, as they overlap by at least 0.08 eV. The two overlaps come from different k-points, so a change in them needn't all be the coupling's.", "No value is given for the states at the Fermi level or the Sommerfeld coefficient, since the states vary too steeply with energy there for an average to describe them."]}, "run_times": {"relaxation_and_ground_state": ["The learned potential PET-MAD, first guess at the structure, which DFT may not use (14 atoms): 11 s on 4 vCPUs (AMD EPYC).", "r²SCAN single point, 6 runs (14 atoms): from 12 s (5×5×5 k-mesh, light settings) to 29 s (5×5×5 k-mesh, spin-polarised, light settings) on 4 vCPUs, summing to 1.9 min.", "r²SCAN single point, 5 runs: from 7 s (14 atoms, 8×8×8 k-mesh) to 12 s (28 atoms, 64 k-points, spin-polarised, light settings) on 16 vCPUs (AMD EPYC), summing to 52 s.", "r²SCAN relaxation (14 atoms, 192 k-points, 7 steps): 19 s on 16 vCPUs (AMD EPYC).", "r²SCAN single point with band energies, 3 runs (14 atoms, 288 k-points): from 8 s (bands at 24 k-points) to 29 s (bands at 677 k-points) on 16 vCPUs (AMD EPYC), summing to 53 s.", "r²SCAN single point with density of states (14 atoms, 5×5×5 k-mesh, 10×10×10 k-mesh for the density of states): 12 s on 16 vCPUs (AMD EPYC).", "r²SCAN+SOC single point with density of states (14 atoms, 5×5×5 k-mesh, 10×10×10 k-mesh for the density of states): 38 s on 16 vCPUs (AMD EPYC).", "r²SCAN+SOC single point with band energies (14 atoms, 5×5×5 k-mesh, bands at 11 k-points): 14 s on 16 vCPUs (AMD EPYC).", "Together these used 58 vCPU-minutes."]}}